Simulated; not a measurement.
{"formula": "TiCrC2", "space_group": "P6_3/mmc", "property": "relaxed structure and formation energy", "method": {"name": "r²SCAN", "program": "dft", "known_error": "On magnetic metals in our tests, it missed measured formation enthalpies by 0.08 eV per atom and volumes by 2% on average. Its competing phases and elements may have used any of our builds. Put on one zero, their energies agreed within 0.13 meV per atom in nine of ten, but about one magnetic run in fifty ended in another state."}, "notes": ["A learned potential took the relaxation's first steps, and DFT finished it. No distortion of lower symmetry was looked for, except any that an order of spins or orbitals brings, so the crystal may be unstable against one.", "The hull is built from a list of measured and predicted phases of these elements, in the same method. Most of those were relaxed by a learned potential and then loosely by DFT, which in a few left the potential's cell as it was.", "In our tests the cohesive energies of 22 transition metals missed by 0.4 eV per atom on average, and a compound carries its elements' errors in proportion.", "The states at the Fermi level are averaged over about 0.1 eV.", "Our list of phases has no other structure of this formula, so none was compared.", "r²SCAN puts the magnetic metals Cr, Fe and Co too low in energy beside many of their compounds, so one that has been made can seem unstable, most of all where that element is among its competing phases. In our tests, the formation energies of CoSb, Co₂P, Zr₂Co, HfCo₂, FeGe, FeSi and Cr₃Si lay about 0.1 to 0.2 eV per atom above measured ones, but those of Pt's alloys with Cr or Fe (CrPt₃, FePt, FePt₃ and Fe₃Pt) lay about as far below."], "caution": "Some of these results are doubtful; see the notes after them.", "values": {"formation_energy_eV_per_atom": -0.432, "energy_above_hull_meV_per_atom": 60, "cohesive_energy_eV_per_atom": 6.28, "band_gap_eV": 0.0, "states_at_fermi_level_per_eV_per_atom": 0.08, "unenhanced_sommerfeld_coefficient_mJ_per_K2_per_mol_of_atoms": 0.19, "density_g_per_cm3": 5.65, "volume_Å3_per_atom": 9.1, "magnetic_order": "antiferromagnetic", "kind_of_order_is_decided_in_this_method": true, "net_moment_μB_per_formula_unit": 0.0, "dimensions_of_bonding": 3, "is_polar": false, "nearest_neighbours_Å": {"Cr–C": 2.05, "Ti–C": 2.13}, "neighbours": {"Ti": "6 C at 2.13 Å, 6 Ti at 2.94 Å and 6 Cr at 2.96 Å [TiC₆ octahedron]", "Cr": "6 C at 2.05 Å, 6 Cr at 2.94 Å and 6 Ti at 2.96 Å [distorted CrC₆ trigonal prism]", "C": "3 Cr at 2.05 Å and 3 Ti at 2.13 Å"}, "lowest_mixture_of_other_formulas": [{"formula": "TiC", "space_group": "Fm-3m", "share_of_atoms": 0.5, "formation_energy_eV_per_atom": -0.98, "structure_is_from": "the Materials Project"}, {"formula": "Cr3C2", "space_group": "Pnma", "share_of_atoms": 0.417, "formation_energy_eV_per_atom": -0.004, "structure_is_from": "the Materials Project"}, {"formula": "C", "share_of_atoms": 0.083}], "energy_above_that_mixture_meV_per_atom": 60}, "structure": {"cell": {"a": 2.941, "c": 9.715}, "sites": [["Ti", "2a", 0, 0, 0], ["Cr", "2c", "1/3", "2/3", 0.25], ["C", "4f", "1/3", "2/3", 0.6326]], "relaxed_in": "r²SCAN", "before_relaxation": {"source": "a calculated one from the Alexandria database", "space_group": "P6_3/mmc", "cell": {"a": 2.945, "c": 9.76}, "sites": [["Ti", "2a", 0, 0, 0], ["Cr", "2c", "1/3", "2/3", 0.25], ["C", "4f", "1/3", "2/3", 0.6331]]}}, "notes_on_the_results": {"notes": ["Through its 6 C, Ti shares edges with 6 Ti and 6 Cr, and corners with 6 Cr. Through its 6 C, Cr shares edges with 6 Ti and 6 Cr, and corners with 6 Ti.", "The formation energy is relative to ω-Ti (lower in r²SCAN than its usual form), antiferromagnetic bcc Cr and graphite.", "DFT often gives a metal weak moments that the real one lacks, so this one's may not be real.", "It has no gap, as the valence and conduction bands overlap, by at least 0.22 eV."]}, "run_times": {"relaxation_and_ground_state": ["The learned potential PET-OMat, first guess at the structure, which DFT may not use (8 atoms): 12 s on 4 vCPUs (Intel Xeon).", "r²SCAN single point, 14 runs: from 4 s (8 atoms, 192 k-points, spin-polarised) to 3.4 min (32 atoms, 500 k-points, spin-polarised) on 4 vCPUs, summing to 6.6 min.", "r²SCAN single point, 11 runs (spin-polarised): from 6 s (16 atoms, 338 k-points, light settings) to 53 s (32 atoms, 192 k-points, light settings) on 16 vCPUs (AMD EPYC), summing to 4.0 min.", "r²SCAN relaxation, 2 runs (8 atoms, 676 k-points, 6 steps): 7 to 24 s each on 4 vCPUs (AMD EPYC).", "r²SCAN relaxation, 6 runs (spin-polarised): from 10 s (8 atoms, 576 k-points, 6 steps) to 90 s (32 atoms, 144 k-points, 7 steps) on 16 vCPUs, summing to 3.2 min.", "r²SCAN relaxation (16 atoms, 1,000 k-points, spin-polarised, 7 steps): 7 s on one H100 GPU.", "r²SCAN single point with band energies (32 atoms, 500 k-points, bands at 165 k-points, spin-polarised): 6 s on one H100 GPU.", "r²SCAN single point with band energies (32 atoms, 500 k-points, bands at 25 k-points, spin-polarised): 98 s on 16 vCPUs (AMD EPYC).", "r²SCAN single point with band energies (32 atoms, 500 k-points, bands at 10 k-points, spin-polarised): 1.9 min on 4 vCPUs (AMD EPYC 9R05).", "Together these used 3.0 vCPU-hours and 12 s of an H100."]}}